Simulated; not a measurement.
{"formula": "Ba7Sr5Mo4N16", "space_group": "P2_1", "property": "Bader charges", "method": {"name": "r²SCAN, with Bader's analysis of the density", "program": "our DFT code", "known_error": "In our tests on over 100 crystals, our DFT code's and VASP's mean charges of an element differed by 0.01 e in the median, and by about 0.3 e at most, in perchlorates, where our DFT code's match a calculation with all the electrons."}, "notes": ["A Bader charge is not an oxidation state: in a salt it's usually smaller, and in an alloy it also counts how the atoms share the space.", "Our own script averages the atoms' charges, and gives any maximum of the density on a bond between two like atoms of a non-metal or metalloid to those atoms.", "The remaining notes are on the crystal's structure and ground state.", "The gap in r²SCAN is typically 20 to 30% too narrow, by our tests."], "values": {"mean_charges_e": {"Ba": 1.42, "Sr": 1.5, "Mo": 2.06, "N": -1.6}, "mean_basin_volumes_Å3": {"Ba": 26.7, "Sr": 18.4, "Mo": 11.8, "N": 19.5}}, "structure": {"cell": {"a": 10.016, "b": 10.613, "c": 12.015, "beta": 90.1}, "sites": [["Ba", "2a", 0.0509, 0, 0.379], ["Ba", "2a", 0.054, 0.5018, 0.1168], ["Ba", "2a", 0.1228, 0.8022, 0.6436], ["Ba", "2a", 0.3743, 0.7432, 0.3524], ["Ba", "2a", 0.3774, 0.2446, 0.1466], ["Ba", "2a", 0.4391, 0.0455, 0.8841], ["Ba", "2a", 0.4441, 0.5441, 0.616], ["Sr", "2a", 0.1278, 0.3065, 0.863], ["Sr", "2a", 0.2173, 0.3953, 0.3945], ["Sr", "2a", 0.2169, 0.8973, 0.1049], ["Sr", "2a", 0.2833, 0.1491, 0.6057], ["Sr", "2a", 0.2824, 0.6486, 0.8967], ["Mo", "2a", 0.0428, 0.6764, 0.3813], ["Mo", "2a", 0.0472, 0.1752, 0.1119], ["Mo", "2a", 0.4497, 0.3685, 0.8842], ["Mo", "2a", 0.4531, 0.8681, 0.6157], ["N", "2a", 0.05, 0.5417, 0.827], ["N", "2a", 0.0559, 0.0475, 0.6837], ["N", "2a", 0.0679, 0.779, 0.9693], ["N", "2a", 0.0715, 0.2785, 0.5354], ["N", "2a", 0.1207, 0.7778, 0.2729], ["N", "2a", 0.1252, 0.2736, 0.2225], ["N", "2a", 0.1744, 0.6137, 0.4773], ["N", "2a", 0.1784, 0.1164, 0.0145], ["N", "2a", 0.3218, 0.4317, 0.9823], ["N", "2a", 0.3242, 0.9312, 0.5182], ["N", "2a", 0.3641, 0.2678, 0.7793], ["N", "2a", 0.3716, 0.7655, 0.7216], ["N", "2a", 0.4304, 0.2666, 0.4658], ["N", "2a", 0.4325, 0.7655, 0.0358], ["N", "2a", 0.4482, 0.4959, 0.3165], ["N", "2a", 0.4506, 0.9958, 0.1828]], "relaxed_in": "r²SCAN", "starting_structure": "a calculated one from the Materials Project"}, "ground_state": {"method": "r²SCAN", "program": "our DFT code", "energy_above_hull_meV_per_atom": 0, "magnetic_order": "none"}, "run_times": {"this_property": ["Our DFT code, r²SCAN single point with Bader charges (64 atoms, 36 k-points): 2.5 min on 16 vCPUs (Intel Xeon)."]}}